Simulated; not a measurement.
{"material": "amorphous Sr₀.₇Mg₀.₃O₁ on GaN", "family": "amorphous insulators on GaN and silicon carbide", "design": {"channel": "GaN", "host": "Sr", "guest": "Mg", "share": 0.3, "nitrogen": 0}, "what": "band alignment of amorphous Sr₀.₇Mg₀.₃O₁ on GaN(0001)", "method": "The line-up is the mean of 10 stacks in r²SCAN, and the insulator's edges are the median of 6 vibrating cells in dielectric-dependent PBE0. All were quenched with the learned potential PET-MAD. The channel's edges are HSE06's, with spin–orbit coupling. The code is our DFT code, but for the channel's lattice and spin–orbit shift and the permittivity, which are VASP's. The interfaces are abrupt, with no interlayer. A stack has a gap if r²SCAN gives it over 0.3 eV at its one k-point. The others are averaged in, and the barriers are unsound if they are the majority. VASP is version 6.6.1, in our patched build r9 for the channel, and our patched build r10 for the permittivity. Stacks and cells of the glass are tested by their structures, with limits of our own, and those that fail are left out of the means. A stack fails if no chain of bonds leads through its insulator, if it holds a molecule of N₂, or if it partly crystallised. A cell of the glass fails for either of the last two reasons, and also counts as partly crystallised if neighbouring cations' bond-order vectors q₆ overlap by over 0.5 on average. One with a bond between two anions is also run in r²SCAN on 2×2×2 k-points, and fails unless it has a gap of at least 0.5 eV there. Any that fail several tests are counted under only one. The method's own check against measurements was made without these tests. PET-MAD gives forces in two ways, as the gradient of its energy and by a quicker direct prediction, which needn't agree with it. The glass alone was quenched with the gradient. The stacks, and the glasses in the method's own check against measurements, were quenched with the direct forces. On average, the middles of the stacks' films are 87% as dense as the glass. The optical permittivity is from r²SCAN in VASP.", "check_against_measurements": {"summary": "Barriers for holes were compared with 18 photoemission values from three groups, mostly of simple oxides on GaN. A change of insulator within one group's values was 0.63 eV off, against 1.03 eV for predicting no change, but among the metal oxides alone it was hardly better than predicting no change. Barriers for electrons failed the same check (1.6 eV off, no better than no change), and oxynitrides, the interface's own dipole and the other properties are unchecked.", "properties": {"barrier for holes": {"bar": "missed, with an error in a change of 0.63 eV, where 0.5 was allowed and predicting no change gives 1.03", "least_change_taken_as_resolved": "0.65 eV"}}, "failed": {"barrier for electrons": "an error in a change of 1.63 eV, against a bar of 0.50 and 1.60 for predicting no change"}}, "known_limit": "Against 12 measured cases on GaN and SiC, ten of this method's conduction edges were within about 0.8 eV, as often high as low. MgO's was about 3 eV too low, and that of an oxide of Al and Ti 1.5 eV too high. So a change in the barrier for electrons between insulators was no better than predicting none.", "caveats": ["By our own rule, a cell is partly crystallised if its cations' strongest Bragg peak is over half a perfect crystal's. Glassy ones have 0.15 to 0.4 of it, and some lie between.", "The hybrid's gaps of these glasses can miss those of real films by about 2 eV either way. Silica's is 9.9 eV against a measured 8.9 (Afanas'ev and Stesmans, 2000), and MgO's barriers on GaN are 2.3 eV for holes and 0.1 for electrons, against a measured 1.2 and 2.8 (Supardan and colleagues, 2019)."], "percent_of_stacks_with_a_gap": 100.0, "channel_gap_ev": 3.154, "values": {"electron_barrier_ev": 1.317, "hole_barrier_ev": 0.275, "insulator_gap_ev": 4.747, "density_g_cm3": 4.09, "optical_permittivity": 3.262}, "standard_errors_of_sampling": {"electron_barrier_ev": 0.187, "hole_barrier_ev": 0.156, "insulator_gap_ev": 0.123, "density_g_cm3": 0.023, "optical_permittivity": 0.01}, "tests_of_the_structures": {"stacks": {"calculated": 10, "passed": 10}, "cells_of_the_glass": {"calculated": 6, "passed": 6}}, "definitions": "The barrier for holes is the channel's valence edge less the insulator's, and that for electrons is the insulator's conduction edge less the channel's. By our own rule, the glass's valence edge passes over one filled level for every 20 anions, which in oxides usually puts it 0.2 to 0.7 eV under the highest, and with nitrogen can put it further. Its conduction edge passes over up to as many empty levels that are spread over fewer than ten atoms.", "run_times": ["r²SCAN and HSE06 on the channel's crystal in our DFT code (4 atoms): 11 s on 16 vCPUs (Intel Xeon).", "melt and quench of the insulator on the channel with PET-MAD, 10 runs (291 atoms): 641 to 1,839 s each on 16 vCPUs (AMD EPYC, Intel Xeon).", "r²SCAN relaxation of the stack in our DFT code, 10 runs (381 atoms): 611 to 1,734 s each on 16 vCPUs (AMD EPYC, Intel Xeon).", "melt, quench and vibrations of the glass with PET-MAD, on its energy's gradient, 6 runs (108 atoms): 2,954 to 4,296 s each on 4 vCPUs (AMD EPYC).", "r²SCAN relaxation of the glass in our DFT code, 6 runs (108 atoms): 117 to 418 s each on 16 vCPUs (AMD EPYC, Intel Xeon).", "levels of the glass in our DFT code, once with HSE06 and twice with dielectric-dependent PBE0, 6 runs (108 atoms): 288 to 993 s each on 16 vCPUs (AMD EPYC, Intel Xeon)."]}